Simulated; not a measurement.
{"formula": "Li4DyHo3S8", "space_group": "R-3m", "property": "refractive index and optical absorption", "method": {"name": "r²SCAN by independent particles, moved to HSE06's gap, without excitons, local fields, phonons or spin–orbit coupling", "program": "our DFT code", "known_error": "We have no test with 4f electrons held in the core, and in our tests on 54 other crystals with direct gaps over 1.2 eV, it missed the refractive index measured below the gap by 3% on average."}, "notes": ["The 4f electrons of Dy and Ho are held in the core, so every transition from or to them is missing, and the real crystal can absorb light below these onsets.", "The onsets share the error of HSE06's gap. In our tests on six semiconductors with 4f electrons in the core, HSE06's gap was narrower than the measured one, mostly an edge of absorption, by 0.35 eV on average and by up to 0.6.", "The remaining notes are on the crystal's structure and ground state.", "Dy and Ho are calculated as trivalent, with their 4f electrons held in the core, so those moments and levels are left out. Their PAW files are pslibrary's, regenerated with an added f projector that was set by agreement with VASP.", "The gap in r²SCAN is usually too narrow, but the 4f levels that are left out, above all Pr's and Tb's, can really lie inside a wide gap, and make the real one narrower still."], "structure": {"cell": {"a": 7.776, "c": 18.494}, "sites": [["Li", "3a", 0, 0, 0], ["Li", "9e", 0.5, 0, 0], ["Dy", "3b", 0, 0, 0.5], ["Ho", "9d", 0.5, 0, 0.5], ["S", "6c", 0, 0, 0.2495], ["S", "18h", 0.1661, 0.8339, 0.0837]], "relaxed_in": "r²SCAN", "starting_structure": "a calculated one from the Alexandria database"}, "values": {"refractive_index_at_long_wavelengths": 2.33, "electronic_permittivity": 5.42, "refractive_index_at_589_nm": 2.44, "refractive_index_at_589_nm_by_polarisation": {"across c": 2.48, "along c": 2.36}, "birefringence_at_long_wavelengths": 0.097, "birefringence_at_589_nm": 0.119, "abbe_number": 15, "onset_of_direct_absorption_at_1_per_μm_eV": 3.87, "onset_above_band_gap_eV": 1.01, "onset_of_direct_absorption_at_10_per_μm_eV": 3.93, "direct_absorption_at_589_nm_per_μm": 0, "efficiency_of_an_ideal_solar_cell_0.5_μm_thick_by_direct_absorption_percent": 0.1}, "ground_state": {"method": "r²SCAN", "program": "our DFT code", "energy_above_hull_meV_per_atom": 0, "magnetic_order_without_4f_moments": "none"}, "notes_on_the_results": {"notes": ["Every transition is moved up by 0.51 eV, which makes the least direct gap 2.88 eV, as in HSE06. That is also its band gap, to within 0.02 eV. The calculated cell is nearly 4 copies of a smaller one, whose bands it folds together, so the least direct gap here may be an indirect gap of that smaller cell.", "The transition across r²SCAN's least direct gap, at Γ in this cell's folded zone, is forbidden or nearly so: its Kane energy 2|p|²/m is under 0.01 eV. The first transition at that point whose mean Kane energy is 1 eV or more lies 1.03 eV higher.", "Direct absorption that is under 1 per μm, but can still matter in a thick piece, begins at the least direct gap of 2.88 eV.", "The polarisations' onsets lie close together: their spread, from where one reaches 1 per μm to where all do, is 0.02 eV.", "Up to 10 eV, the mean ε₂, smoothed by 0.1 eV, has peaks of 9.7 at 4.6 eV and 9.9 at 7.1 eV.", "Sunlight (AM1.5G) offers 2.6 mA/cm² above the band gap of 2.87 eV, of which a film 500 nm thick on a mirror, with no reflection at its front, absorbs 0.0. With only the radiative loss of a perfect absorber with that gap, a film's efficiency would be 0.1%."]}, "run_times": {"this_property": ["Our DFT code, HSE06 single point with band energies (16 atoms, 3×3×3 k-mesh, bands at 3 k-points): 45 s on 16 vCPUs (AMD EPYC).", "Our DFT code, r²SCAN single point with independent-particle optics (16 atoms, 4×4×4 k-mesh, 135 bands, k·p interpolation between the k-points): 83 s on 4 vCPUs (Intel Xeon).", "Our DFT code, r²SCAN single point with independent-particle optics (16 atoms, 4×4×4 k-mesh, 1 k-point for the optics, 46 empty bands): 27 s on 4 vCPUs (Intel Xeon).", "Together these used 19 vCPU-minutes."]}}